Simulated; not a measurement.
{"formula": "Ca2RuPtSn4", "space_group": "Amm2", "property": "electric field gradients and quadrupole couplings", "method": {"name": "r²SCAN", "program": "dft", "known_error": "These runs use's own PAW data, which differ from the ground state's."}, "notes": ["The gradients are for atoms at rest. Vzz is the tensor's principal value of largest size. A coupling is the size of eQVzz/h, for the isotope's tabulated quadrupole moment Q (Stone, IAEA, INDC(NDS)-0833, 2021). A site's number counts its element's sites in the structure's order.", "Spin–orbit coupling is left out, which can move the gradients at and beside Pt and Sn. In our tests it moved some heavy elements' by next to nothing, and Bi's in Bi₂Se₃ by over half.", "We haven't compared a gradient at Pt with measurement, so the known error doesn't cover it."], "caution": "Some of these results are doubtful; see the notes after them.", "values": {"sites": {"Ca1": {"Vzz_1e21_V_per_m2": -3.37, "asymmetry": 0.86, "isotope": "43Ca", "quadrupole_coupling_size_MHz": 3.32, "highest_NQR_line_MHz": 0.655}, "Ca2": {"Vzz_1e21_V_per_m2": -2.28, "asymmetry": 0.93, "isotope": "43Ca", "quadrupole_coupling_size_MHz": 2.25, "highest_NQR_line_MHz": 0.437}, "Ru": {"Vzz_1e21_V_per_m2": -3.63, "asymmetry": 0.61, "isotope": "101Ru", "quadrupole_coupling_size_MHz": 40.3, "highest_NQR_line_MHz": 11.4}, "Pt": {"Vzz_1e21_V_per_m2": 7.76, "asymmetry": 0.75, "Vzz_axis": "along a"}, "Sn1": {"Vzz_1e21_V_per_m2": 17.6, "asymmetry": 0.73}, "Sn2": {"Vzz_1e21_V_per_m2": 13.5, "asymmetry": 0.26}}}, "structure": {"cell": {"a": 7.571, "b": 4.352, "c": 10.93}, "sites": [["Ca", "2a", 0, 0, 0], ["Ca", "2b", 0.5, 0, 0.1344], ["Ru", "2a", 0, 0, 0.2767], ["Pt", "2b", 0.5, 0, 0.8552], ["Sn", "4c", 0.1994, 0, 0.7104], ["Sn", "4c", 0.2934, 0, 0.422]], "relaxed_in": "r²SCAN", "starting_structure": "a calculated one from the Open Quantum Materials Database"}, "ground_state": {"method": "r²SCAN", "program": "dft", "energy_above_hull_meV_per_atom": 9, "magnetic_order": "none"}, "notes_on_the_results": {"notes": ["By Löwdin's projections in the DFT code, Pt's d orbitals hold 9.06 electrons, and dxy + dx²−y² − (dxz + dyz)/2 − dz² is +0.08, with z along the axis of Vzz. These counts move charge from anions to cations, so they compare only between sites with like neighbours, and to about 0.03 electron. A positive imbalance makes Vzz more positive, but uneven p orbitals, which aren't counted, often outweigh it.", "The gradient at Pt is what is left of large parts that cancel.", "At Ca1, Ca2, Ru, Sn1 and Sn2, a coarser mesh of k-points may change the gradient by up to a quarter, or by 0.04 × 10²¹ V/m² where it is small.", "Where the asymmetry is near 1, Vzz's sign and axis say little."]}, "run_times": {"this_property": ["r²SCAN single point with electric field gradients (8 atoms, 2,240 k-points): 2.1 min on 4 vCPUs (Intel Xeon).", "r²SCAN single point with electric field gradients on a coarser k-mesh as a check (8 atoms, 1,080 k-points): 85 s on 4 vCPUs (Intel Xeon).", "r²SCAN single point (8 atoms, 540 k-points): 35 s on 4 vCPUs (AMD EPYC).", "Together these used 17 vCPU-minutes."]}}